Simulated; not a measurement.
{"formula": "BaCo3(CO3)4", "space_group": "R3", "property": "refractive index and optical absorption", "method": {"name": "r²SCAN+U by independent particles, moved to HSE06's gap, without excitons, local fields, phonons or spin–orbit coupling", "program": "dft", "known_error": "We have no test on magnets, and in our tests on 54 other crystals with direct gaps over 1.2 eV, it missed the refractive index measured below the gap by 3% on average."}, "notes": ["In a magnet one shift for all transitions is crude, and those within an ion's own shell, which colour many such crystals, are missing.", "The onsets share the error of HSE06's gap. In our tests on 44 magnetic insulators of 3d metals, HSE06 missed the measured gap, mostly an edge of absorption, by 0.7 eV on average, and was usually too wide.", "The remaining notes are on the crystal's structure and ground state.", "In our tests on oxides, the gap in r²SCAN with a U missed measured ones by 0.5 eV on average, and was about as often too wide as too narrow.", "r²SCAN+U can choose the wrong magnetic order, or give one to a crystal that really has none.", "With a U, an order of the d orbitals can distort a crystal far more than it really does."], "caution": "Some of these results are doubtful; see the notes after them.", "values": {"refractive_index_at_long_wavelengths": 1.75, "electronic_permittivity": 3.05, "refractive_index_at_589_nm": 1.77, "refractive_index_at_589_nm_by_polarisation": {"across c": 1.83, "along c": 1.64}, "birefringence_at_long_wavelengths": 0.175, "birefringence_at_589_nm": 0.186, "abbe_number": 49, "onset_of_direct_absorption_at_1_per_μm_eV": 4.74, "onset_above_band_gap_eV": 0.12, "onset_of_direct_absorption_at_10_per_μm_eV": 6.15, "direct_absorption_at_589_nm_per_μm": 0, "efficiency_of_an_ideal_solar_cell_0.5_μm_thick_by_direct_absorption_percent": 0.0}, "structure": {"cell": {"a": 9.68, "c": 8.149}, "sites": [["Ba", "3a", 0, 0, 0], ["Co", "9b", 0.0035, 0.5499, 0.0157], ["C", "3a", 0, 0, 0.5201], ["C", "9b", 0.1193, 0.3385, 0.8503], ["O", "9b", 0.0005, 0.8667, 0.5204], ["O", "9b", 0.0043, 0.5874, 0.5195], ["O", "9b", 0.0094, 0.2044, 0.2144], ["O", "9b", 0.1206, 0.4421, 0.4848]], "relaxed_in": "r²SCAN+U (U = 2.3 eV on Co)", "starting_structure": "a calculated one from the Alexandria database"}, "ground_state": {"method": "r²SCAN+U", "program": "dft", "energy_above_hull_meV_per_atom": 58, "magnetic_order": "antiferromagnetic"}, "notes_on_the_results": {"notes": ["Every transition is moved up by 1.27 eV, which makes the least direct gap 4.64 eV, as in HSE06. The band gap in HSE06 is 4.62 eV, and without phonons nothing is absorbed between the two.", "The transition across r²SCAN+U's least direct gap is forbidden or nearly so: its Kane energy 2|p|²/m is under 0.01 eV. No transition at that point up to 3.0 eV higher has a mean Kane energy of 1 eV.", "The polarisations' onsets lie close together: their spread, from where one reaches 1 per μm to where all do, is 0.05 eV.", "Up to 12 eV, the mean ε₂, smoothed by 0.1 eV, has a peak of 3.0 at 9.0 eV.", "The order of its spins splits polarisations that the given structure makes alike, so the spread of the onsets is unsure, and the birefringence may owe something to that order.", "The remaining notes are on the crystal's structure and ground state.", "The crystal's relaxation began in space group R32 with 20 atoms in the primitive cell, and didn't keep that symmetry."]}, "run_times": {"this_property": ["HSE06 single point with band energies (40 atoms, 12 k-points, bands at 6 k-points, spin-polarised): 2.4 min on 16 vCPUs (AMD EPYC).", "r²SCAN+U single point with independent-particle optics (40 atoms, 88 k-points, 292 bands, k·p interpolation between the k-points, spin-polarised): 5.2 min on 16 vCPUs (AMD EPYC).", "r²SCAN+U single point with independent-particle optics (40 atoms, 88 k-points, 1 k-point for the optics, 98 empty bands, spin-polarised): 3.4 min on 16 vCPUs (AMD EPYC).", "Together these used 2.9 vCPU-hours."]}}